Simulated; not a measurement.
{"formula": "IrSb2", "space_group": "Pnnm", "property": "Mössbauer parameters", "of": {"nucleus": "121Sb"}, "method": {"name": "r²SCAN", "program": "dft", "known_error": "In our tests its isomer shifts missed 16 measured ones by 0.5 mm/s on average, and its quadrupole couplings missed 83 measured ones of various elements, three of them Sb's, by 10% in the median."}, "notes": ["The parameters are for atoms at rest. Velocities are for the γ ray of 37.13 keV. The coupling is eQVzz, for the ground level's tabulated quadrupole moment Q of −543 mb (Stone, IAEA, INDC(NDS)-0833, 2021).", "The isomer shift is against InSb, from the density at the nucleus by a straight line that is fitted to the measured shifts of 16 sites. In our tests that line put InSb itself at +0.47 mm/s, and not at zero. How well it ranks similar crystals hasn't been tested.", "Spin–orbit coupling is left out, which can move the gradients at and beside Ir and Sb. In our tests it moved some heavy elements' by next to nothing, and Bi's in Bi₂Se₃ by over half."], "caution": "The crystal's structure or ground state is in some doubt; see the notes after the results.", "values": {"sites": {"Sb": {"isomer_shift_mm_per_s": 0.19, "quadrupole_coupling_mm_per_s": 7.35, "Vzz_1e21_V_per_m2": -16.8, "asymmetry": 0.34, "Vzz_axis": "towards a neighbouring Ir"}}}, "structure": {"cell": {"a": 5.587, "b": 6.587, "c": 3.697}, "sites": [["Ir", "2a", 0, 0, 0], ["Sb", "4g", 0.1988, 0.3633, 0]], "relaxed_in": "r²SCAN", "starting_structure": "a calculated one from the Alexandria database"}, "ground_state": {"method": "r²SCAN", "program": "dft", "energy_above_hull_meV_per_atom": 43, "magnetic_order": "none"}, "notes_on_the_results": {"notes": ["By Löwdin's projections, Sb's valence shell holds 1.68 s and 3.25 p electrons, of which the p orbital along the axis of Vzz holds 1.18 electrons, and the two across it 1.04 each on average. These counts move charge from anions to cations, so they compare only between sites with like neighbours, and to about 0.03 electron. In our tests an imbalance of under 0.2 electron followed the gradient poorly. In a few test crystals an s electron was worth about −19 mm/s of shift, and a p electron +1.", "The remaining notes are on the crystal's structure and ground state.", "The crystal lies 43 meV per atom above another structure of this formula, one from the Materials Project in space group P2_1/c."]}, "run_times": {"this_property": ["r²SCAN single point with electric field gradients (6 atoms, 2,880 k-points): 10 s on 16 vCPUs (AMD EPYC).", "r²SCAN single point with electric field gradients (6 atoms, 1,344 k-points): 41 s on 4 vCPUs (Intel Xeon).", "r²SCAN single point (6 atoms, 660 k-points): 34 s on 4 vCPUs (Intel Xeon).", "Together these used 7.7 vCPU-minutes."]}}